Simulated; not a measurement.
{"formula": "Rb2LiPCl6", "space_group": "Fm-3m", "property": "spin–orbit splittings at the band edges", "method": {"name": "r²SCAN with spin–orbit coupling", "program": "dft", "known_error": "In our tests on 11 semiconductors with no atom heavier than tellurium, r²SCAN's split-off energies were typically 5% under the measured ones (in Carrier and Wei, arXiv:cond-mat/0403409), while its gaps are usually too narrow, and its spin splittings have had only one test against measurement (Sakano et al., arXiv:1205.3005)."}, "notes": ["The bands, and so the gap, were made self-consistent with spin–orbit coupling, with no atom moved.", "The crystal has an inversion, which with time reversal keeps every level twofold, so no band's spins are split.", "The remaining notes are on the crystal's structure and ground state.", "The gap of a halide in r²SCAN+rVV10 is typically 25 to 35% too narrow, by our tests."], "structure": {"cell": {"a": 9.898}, "sites": [["Rb", "8c", 0.25, 0.25, 0.25], ["Li", "4a", 0, 0, 0], ["P", "4b", 0.5, 0.5, 0.5], ["Cl", "24e", 0.2564, 0, 0]], "relaxed_in": "r²SCAN+rVV10", "starting_structure": "a guess, made by putting other elements into a known structure and scaling its cell"}, "values": {"r²SCAN_gap_without_the_coupling_eV": 2.71, "r²SCAN_gap_with_the_coupling_eV": 2.71, "valence_top_at": "X", "conduction_bottom_at": "L", "valence_spin_splitting_meV": 0, "valence_spin_splitting_coefficient_α_eV_Å": 0, "conduction_spin_splitting_meV": 0, "conduction_spin_splitting_coefficient_α_eV_Å": 0}, "ground_state": {"method": "r²SCAN+rVV10", "program": "dft", "energy_above_hull_meV_per_atom": 48, "magnetic_order": "none"}, "notes_on_the_results": {"notes": ["Without the coupling, neither edge is a threefold level that lies clear of the other bands, so no split-off energy is given."]}, "run_times": {"this_property": ["r²SCAN single point, 2 runs (10 atoms): 6 s (4×4×4 k-mesh) and 11 s (6×6×6 k-mesh) on 4 vCPUs (Intel Xeon).", "r²SCAN single point with band energies, 2 runs (10 atoms, 4×4×4 k-mesh): 9 s (bands at 6 k-points) and 12 s (bands at 20 k-points) on 4 vCPUs (Intel Xeon).", "r²SCAN+SOC single point with band energies (10 atoms, 4×4×4 k-mesh, with a search for the band edges over many further k-points): 6 s on 16 vCPUs (Intel Xeon).", "Together these used 4.1 vCPU-minutes."]}}